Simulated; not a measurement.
{"formula": "Sr3Te2S", "space_group": "I4/mmm", "property": "point defect", "of": {"defect": "interstitial Sr"}, "method": {"name": "r²SCAN+rVV10 supercell at one k-point, searched from several starting structures in PBEsol, corrected for its size, and set against HSE06's band edges", "program": "VASP 6.6.1, with our DFT code for the band edges and the permittivity, and pydefect 0.10.1 for the correction"}, "notes": ["Charges from +2 to −2 were calculated, in a supercell of 54 atoms whose images lie 13.7 Å apart. There, at one mean-value k-point, away from Γ, VASP relaxed twelve defect structures with PBEsol, and then, with r²SCAN+rVV10, the best at each charge that the defect held. A relaxation stops, often at its first step in the second functional, once it is predicted to gain under 4 meV more in the first or 8 meV in the second, and that gain is counted. One that runs out of steps may have up to 50 meV left. The size correction (after Kumagai and Oba) uses a static permittivity of 10.3 to 15.3 by axis.", "Only its likeliest places were calculated, so a lower one may have been missed. Only the nearest neighbours are listed, so longer bonds may be left out. HSE06 often makes so wide a gap too narrow, by a few tenths of an eV or, in the widest, by over 2 eV, so levels may lie further from one edge or both than is given, and one just inside the true gap may be missed. The edges' error also passes into the formation energies of charged states, and of those with a shallow or localised carrier.", "The remaining notes are on the crystal's structure and ground state.", "The gap in r²SCAN+rVV10 is typically 20 to 30% too narrow, by our tests.", "With spin–orbit coupling a gap in r²SCAN+rVV10 is usually too narrow, so it needn't be nearer the real one than the gap without."], "caution": "Some of these results are doubtful; see the notes after them.", "values": {"host_band_gap_eV": 2.5, "stable_charges": [2, 1], "further_charges_may_be_stable": true, "transition_levels": [{"charges": "+2/+1", "above_valence_band_eV": null, "below_conduction_band_eV": null}], "formation_energy_with_fermi_level_at_valence_band_top_eV": {"+2": -2.1, "+1": null}, "formation_energy_with_fermi_level_in_mid_gap_eV": 0.4, "growth_for_these_energies": {"favours_the_defect": "most", "chemical_potentials_from_elements_at_0_K_eV": {"Sr": 0.0}, "in_equilibrium_with": ["the phases into which the crystal would decompose, in its place", "elemental Sr"]}, "opposite_growth": {"chemical_potentials_from_elements_at_0_K_eV": {"Sr": -4.08}, "in_equilibrium_with": ["the phases into which the crystal would decompose, in its place", "elemental Te", "solid SrTe from the Materials Project"], "adds_to_formation_energy_eV": 4.08}, "unpaired_electrons": {"+2": 0, "+1": 1}}, "structure": {"cell": {"a": 4.589, "c": 19.305}, "sites": [["Sr", "2a", 0, 0, 0], ["Sr", "4e", 0, 0, 0.3433], ["Te", "4e", 0, 0, 0.168], ["S", "2b", 0, 0, 0.5]], "relaxed_in": "r²SCAN+rVV10", "starting_structure": "a calculated one from the Alexandria database"}, "ground_state": {"method": "r²SCAN+rVV10", "program": "our DFT code", "energy_above_hull_meV_per_atom": 64, "magnetic_order": "none"}, "notes_on_the_results": {"notes": ["Aligned by the mean electrostatic potential, HSE06's valence-band top lies 0.28 eV below r²SCAN+rVV10's, and its conduction-band bottom 0.15 eV above r²SCAN+rVV10's, whose gap is 2.07 eV with the supercell's settings. These values leave out spin–orbit coupling, which narrows the ground state's gap by 0.26 eV. Unless it is said below, a deep level stays put while those edges move, so its depth changes by that edge's shift.", "It isn't known whether the defect can turn negative.", "At a charge of +2, it has 2 S at 2.80 Å, 2 Sr at 3.34 to 3.36 Å and 2 Te at 3.49 Å, and one Sr atom has moved 1.3 Å away from it. At a charge of +1 the defect has the localised electron. 35% of its orbital is on one Sr, with 48% in all on three more Sr, up to 6.8 Å away. The first Sr's 2 bonds to S, of 2.80 Å, lengthen by 0.02 Å, and its 4 bonds to Te, of 3.48 to 3.87 Å, change by between −0.04 and +0.14 Å.", "These energies put the crystal 64 meV per atom above its competing phases of other formulas, so it is taken as level with them, which narrows the chemical potentials' range or fixes them.", "The following capture's numbers are only for information, and aren't settled, since the energy of one of its two charges isn't. At a charge of +1 the defect can capture a hole from the valence-band top, which frees 1.86 eV. The atoms then move, by 2.5 amu^½ Å in mass-weighted distance, and give 0.28 eV to phonons, so the emission peaks at 1.58 eV. Of that relaxation, 0.16 eV is the correction for the cell's size, mostly for the ions' polarisation beyond it. The motion and its forces are only those within the cell. By the forces that set off that motion, the phonons' mean energy is 23 meV, and so the Huang–Rhys factor is 12. That makes the band 0.19 eV wide at half its height in the cold, and 0.29 eV at 300 K. The two states' parabolas cross 2.2 eV up, which is the classical barrier to capture without light. Any error in HSE06's gap passes into these energies.", "These further numbers aren't settled. By r²SCAN+rVV10's own states, at +2, +1 and 0, without the trapped one, (+1/0) lies 0.47 eV inside the conduction band. A carrier in a wide orbital is counted from its band edge there, and moves with it from r²SCAN to HSE06. The energy of so spread an electron depends on the cell. At its one k-point, the perfect crystal's lowest empty level lies 0.39 eV above the conduction-band bottom.", "At a charge of +1 the electron is loosely trapped. In our tests such ones came out up to 1.1 eV deeper than in HSE06, so that charge's energy and levels aren't settled. Whether a charge more negative than +1 is stable isn't known, since that turns on an energy that this method can't give.", "These numbers aren't settled, and are only for information. With the Fermi level at the valence-band top, the formation energy came out at −0.24 eV at a charge of +1 and 2.23 eV or less at 0. A bound isn't a run's energy, but that of the next charge with a weakly bound carrier added. A localised carrier's energy is from an orbital of the distorted cell without it, and moves with its band edge from r²SCAN to HSE06. Counted from the valence-band top, the runs put the level (+2/+1) at 1.86 eV.", "With the Fermi level less than 1.05 eV above the valence-band top its energy is below zero, so it would form until it had pushed the Fermi level back. No growth is in equilibrium with so unstable a crystal. Its own atoms' chemical potentials are on average 0.06 eV higher than those that are used, and one element's may be many times that, which would shift the formation energies, but not the levels."], "on_the_method": {"known_error": "This sort of defect wasn't checked systematically, but donors' levels deeper than 0.1 eV were 0.4 eV from measured ones on average, and anion vacancies' 0.6 eV; formation energies were 0.5 eV off for Schottky and Frenkel pairs, nearly all in halides, and a like calculation of neutral oxygen vacancies was 0.8 eV off."}}, "run_times": {"this_property": ["Our DFT code, r²SCAN single point, 2 runs (6 atoms): 5 s (75 k-points) and 7 s (243 k-points) on 4 vCPUs (AMD EPYC).", "Our DFT code, r²SCAN single point with band energies, 4 runs (6 atoms): from 5 s (75 k-points, bands at 6 k-points) to 10 s (75 k-points, bands at 50 k-points) on 4 vCPUs, summing to 30 s.", "Our DFT code, HSE06 single point with band energies (6 atoms, 75 k-points, bands at 3 k-points): 66 s on 16 vCPUs (Intel Xeon).", "Our DFT code, r²SCAN DFPT Γ-point phonons, permittivity and Born charges with their ground state (6 atoms, 72 k-points, further k-points of its own for the field's response): 26 s on 16 vCPUs (Intel Xeon).", "pydefect, finite-size charge corrections, 17 runs: 2 to 3 s each on 4 vCPUs (AMD EPYC), summing to 45 s.", "Its runs, timed or not, include those on the perfect crystal, and any on an element, but not those behind its hull of competing phases."]}}